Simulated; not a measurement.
{"formula": "Hf6FeGa2", "space_group": "P-62m", "property": "relaxed structure and formation energy", "method": {"name": "r²SCAN", "program": "dft", "known_error": "On magnetic metals in our tests, it missed measured formation enthalpies by 0.08 eV per atom and volumes by 2% on average."}, "notes": ["A learned potential took the relaxation's first steps, and DFT finished it. No distortion of lower symmetry was looked for, except any that an order of spins or orbitals brings, so the crystal may be unstable against one.", "The values with spin–orbit coupling rest on a further run, with no atom moved and the spins started along c. All the others leave it out.", "The hull is built from a list of measured and predicted phases of these elements, in the same method. Most of those were relaxed by a learned potential and then loosely by DFT, which in a few left the potential's cell as it was.", "In our tests the cohesive energies of 22 transition metals missed by 0.4 eV per atom on average, and a compound carries its elements' errors in proportion.", "The states at the Fermi level are averaged over about 0.1 eV.", "A label such as Hf1 counts that element's sites, in the structure's order.", "The formation energy is relative to hcp Hf, ferromagnetic bcc Fe and α-Ga.", "Our list of phases has no other structure of this formula, so none was compared.", "r²SCAN puts the magnetic metals Cr, Fe and Co too low in energy beside many of their compounds, so one that has been made can seem unstable, most of all where that element is among its competing phases. In our tests, the formation energies of CoSb, Co₂P, Zr₂Co, HfCo₂, FeGe, FeSi and Cr₃Si lay about 0.1 to 0.2 eV per atom above measured ones, but those of Pt's alloys with Cr or Fe (CrPt₃, FePt, FePt₃ and Fe₃Pt) lay about as far below.", "r²SCAN can give a metal moments that are too large, or that the real one lacks, and can choose the wrong order."], "caution": "Some of these results are doubtful; see the notes after them.", "values": {"formation_energy_eV_per_atom": -0.32, "energy_above_hull_meV_per_atom": 33, "cohesive_energy_eV_per_atom": 5.71, "band_gap_eV": 0.0, "states_at_fermi_level_per_eV_per_atom": 1.0, "unenhanced_sommerfeld_coefficient_mJ_per_K2_per_mol_of_atoms": 2.37, "density_g_per_cm3": 12.19, "volume_Å3_per_atom": 19.17, "magnetic_order": "antiferromagnetic", "kind_of_order_is_decided_in_this_method": true, "net_moment_μB_per_formula_unit": 0.0, "formation_energy_with_spin_orbit_eV_per_atom": -0.326, "band_gap_with_spin_orbit_eV": 0.0, "states_at_fermi_level_with_spin_orbit_per_eV_per_atom": 0.99, "dimensions_of_bonding": 3, "is_polar": false, "nearest_neighbours_Å": {"Hf–Fe": 2.56, "Hf–Ga": 2.9}, "neighbours": {"Hf1": "4 Ga at 2.90 Å, 1 Fe at 3.07 Å and 8 Hf (4 at 3.16, 2 at 3.19 and 2 at 3.34 Å)", "Hf2": "2 Fe at 2.56 Å (81° apart), 2 Ga at 2.95 Å and 10 Hf at 3.16 to 3.36 Å", "Fe": "9 Hf (6 at 2.56 and 3 at 3.07 Å)", "Ga": "9 Hf (6 at 2.90 and 3 at 2.95 Å) and 2 Ga at 3.34 Å"}, "shortest_distances_of_other_pairs_Å": {"Fe–Fe": 3.34}, "lowest_mixture_of_other_formulas": [{"formula": "Hf2Ga", "space_group": "I4/mcm", "share_of_atoms": 0.667, "formation_energy_eV_per_atom": -0.466, "structure_is_from": "the Materials Project"}, {"formula": "HfFe2", "space_group": "Fd-3m", "share_of_atoms": 0.167, "formation_energy_eV_per_atom": -0.256, "structure_is_from": "the Materials Project"}, {"formula": "Hf", "share_of_atoms": 0.167}], "energy_above_that_mixture_meV_per_atom": 33}, "structure": {"cell": {"a": 7.727, "c": 3.337}, "sites": [["Hf", "3f", 0.3971, 0, 0], ["Hf", "3g", 0.7489, 0, 0.5], ["Fe", "1a", 0, 0, 0], ["Ga", "2d", "1/3", "2/3", 0.5]], "relaxed_in": "r²SCAN", "before_relaxation": {"source": "a calculated one from the Materials Project", "space_group": "P-62m", "cell": {"a": 7.801, "c": 3.292}, "sites": [["Hf", "3f", 0.3973, 0, 0], ["Hf", "3g", 0.7491, 0, 0.5], ["Fe", "1a", 0, 0, 0], ["Ga", "2d", "1/3", "2/3", 0.5]]}}, "notes_on_the_results": {"notes": ["The relaxed crystal is itself among the listed phases, one from the Materials Project, and the Materials Project or the COD lists a sample in its space group.", "In its magnetic order, a distortion shifts atoms by up to 0.02 Å, which is averaged out in the structure that is given."]}, "run_times": {"relaxation_and_ground_state": ["r²SCAN single point, 12 runs (9 atoms): from 26 s (300 k-points, light settings) to 5.2 min (720 k-points, spin-polarised) on 4 vCPUs (AMD EPYC), summing to 28 min.", "r²SCAN single point, 11 runs (spin-polarised): from 29 s (18 atoms, 150 k-points, light settings) to 12 min (36 atoms, 144 k-points, light settings) on 16 vCPUs (AMD EPYC), summing to 38 min.", "r²SCAN relaxation, 8 runs (spin-polarised): from 2.4 min (9 atoms, 275 k-points, 7 steps) to 29 min (18 atoms, 360 k-points, 6 steps) on 16 vCPUs (AMD EPYC), summing to 62 min.", "r²SCAN single point with band energies (18 atoms, 360 k-points, bands at 144 k-points, spin-polarised): 6.5 min on 16 vCPUs (AMD EPYC).", "r²SCAN single point with density of states (18 atoms, 72 k-points, 576-point k-mesh for the density of states, spin-polarised): 2.3 min on 16 vCPUs (AMD EPYC).", "r²SCAN+SOC single point with density of states (18 atoms, 72 k-points, 576-point k-mesh for the density of states): 29 min on 16 vCPUs (AMD EPYC).", "Together these used 39 vCPU-hours."]}}